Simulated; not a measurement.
{"formula": "VMo2Al", "space_group": "Ama2", "property": "plasma frequency and Fermi velocity", "method": {"name": "r²SCAN", "program": "The DFT code and BoltzTraP2 26.3.1", "known_error": "In our tests on 28 metals, its plasma frequencies missed the measured ones by 13% in the median and were mostly too high, most of all in the magnets Fe and FeSn, at 1.7 and 2.6 times the measured."}, "notes": ["BoltzTraP2 interpolated the bands from 285 irreducible k-points. The sums over the Fermi surface are at 300 K, without spin–orbit coupling. The plasma frequency is Drude's, unscreened. All electrons are taken to have one mean free path λ, which isn't calculated. Correlations that make electrons heavier are left out."], "structure": {"cell": {"a": 4.933, "b": 6.876, "c": 6.897}, "sites": [["V", "4b", 0.25, 0.1266, 0], ["Mo", "4a", 0, 0, 0.3796], ["Mo", "4b", 0.25, 0.3757, 0.252], ["Al", "4b", 0.25, 0.2557, 0.6271]], "relaxed_in": "r²SCAN", "starting_structure": "a calculated one from the Open Quantum Materials Database"}, "values": {"plasma_frequency_eV": 2.32, "rms_fermi_velocity_1e5_m_per_s": 2.24, "resistivity_times_mean_free_path_1e-16_ohm_m2": 22.7, "lowest_plasma_frequency_eV": 2.21, "highest_plasma_frequency_eV": 2.41, "resistivity_times_mean_free_path_along_best_axis_1e-16_ohm_m2": 21.2, "resistivity_times_mean_free_path_along_worst_axis_1e-16_ohm_m2": 24.6}, "ground_state": {"method": "r²SCAN", "program": "dft", "energy_above_hull_meV_per_atom": 5, "magnetic_order": "none"}, "notes_on_the_results": {"notes": ["The plasma frequency is 2.41 eV along a, 2.34 along c and 2.21 along b, with a root mean square of 2.32. On their own k-mesh, these sums have 0.60 states per eV and atom at the Fermi level.", "The resistivity times λ is 21.2 × 10⁻¹⁶ Ω m² along a, 22.6 along c and 24.6 along b, with a harmonic mean of 22.7."]}, "run_times": {"this_property": ["r²SCAN single point with band energies (8 atoms, 360 k-points, bands at 111 k-points): 29 s on 4 vCPUs (AMD EPYC).", "r²SCAN single point with band energies, 2 runs (8 atoms, 360 k-points): 13 s (bands at 285 k-points) and 19 s (bands at 320 k-points) on 16 vCPUs (AMD EPYC).", "BoltzTraP2, band interpolation and Boltzmann transport, 2 runs (8 atoms, 10 bands): 3 s (111 irreducible k-points) and 4 s (285 irreducible k-points) on 4 vCPUs (Intel Xeon).", "Together these used 11 vCPU-minutes."]}}